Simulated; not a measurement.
{"formula": "CoRh5S8", "space_group": "F-43m", "property": "orbital make-up of the electronic states", "method": {"name": "r²SCAN, with Löwdin's projections of the states", "program": "our DFT code", "known_error": "In our tests on 61 crystals, our DFT code and VASP agreed within 0.05 eV on a centre and 1 point on a share nine times in ten, but another choice of orbitals often changes a share by 10 to 60% of itself, and typically moves a centre by 0.1 eV, or by 0.3 for an early metal's d and 0.7 for a metal's p."}, "notes": ["Our DFT code projects the states on free atoms' orbitals, made orthogonal by Löwdin's method, and our own script averages over energy, so counts and shares are approximate.", "A shell's centre is the mean energy of the middle 80% of its filled states, over all its element's atoms, and its marks are the means around their 10% and 90% points. Its count includes its share of the bonds, so a formally empty shell has one too.", "Energies are from the valence-band top, and states are counted down to −12 eV, or −17 for S 3p. A shell may have gaps between its marks, so its centre is a mean and needn't be a level. Weight in a distant band can pull a mark far out, and the centre too.", "The shares of the highest filled and the lowest empty state are means over any states that are degenerate with them. Those within 0.3 eV can differ, since a flatter band nearby can outweigh that state.", "The rest of the states lies in shells that aren't named, such as most elements' outer s, or in no orbital, as between the atoms. Most metals' empty p shells aren't projected on, so their neighbours' counts and shares take in part of that weight.", "The remaining notes are on the crystal's structure and ground state.", "r²SCAN's large moments can open a gap in a chalcogenide or pnictide of Fe, Co or Ni that is really a metal, as FeSe is, though a real gap may also be over twice as wide.", "r²SCAN can choose the wrong magnetic order, or give one to a crystal that really has none."], "caution": "The crystal's structure or ground state is in some doubt; see the notes after the results.", "values": {"filled_shells": {"Co 3d": {"electrons_per_atom": 7.5, "centre_eV": -2.6, "lower_mark_eV": -5.0, "upper_mark_eV": -0.9}, "Rh 4d": {"electrons_per_atom": 7.9, "centre_eV": -3.0, "lower_mark_eV": -5.8, "upper_mark_eV": -1.0}, "S 3p": {"electrons_per_atom": 4.4, "centre_eV": -4.4, "lower_mark_eV": -6.5, "upper_mark_eV": -1.2}}, "shares_within_0.3_eV_of_the_valence_band_top_percent": {"S 3p": 41, "Rh 4d": 40, "Co 3d": 14, "the rest": 5}, "shares_within_0.3_eV_of_the_conduction_band_bottom_percent": {"Rh 4d": 53, "S 3p": 35, "Co 3d": 3, "the rest": 9}, "shares_of_the_highest_filled_state_percent": {"S 3p": 46, "Rh 4d": 45, "Co 3d": 5, "the rest": 4}, "shares_of_the_lowest_empty_state_percent": {"Rh 4d": 58, "S 3p": 31, "Co 3d": 2, "the rest": 10}}, "structure": {"cell": {"a": 9.83}, "sites": [["Co", "4a", 0, 0, 0], ["Rh", "4c", 0.25, 0.25, 0.25], ["Rh", "16e", 0.625, 0.625, 0.625], ["S", "16e", 0.3854, 0.3854, 0.3854], ["S", "16e", 0.8671, 0.8671, 0.8671]], "relaxed_in": "r²SCAN", "starting_structure": "a calculated one from the Alexandria database"}, "ground_state": {"method": "r²SCAN", "program": "our DFT code", "energy_above_hull_meV_per_atom": 48, "magnetic_order": "ferrimagnetic"}, "notes_on_the_results": {"notes": ["The remaining notes are on the crystal's structure and ground state.", "The ground state leaves out spin–orbit coupling, which is strong on Rh, and can change or remove the moments, and with them the order and any gap."]}, "run_times": {"this_property": ["Our DFT code, r²SCAN single point with density of states (14 atoms, 5×5×5 k-mesh, 10×10×10 k-mesh for the density of states, spin-polarised): 40 s on 16 vCPUs (AMD EPYC)."]}}